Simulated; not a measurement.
{"formula": "AuH3SBr3", "space_group": "Pc", "property": "Mössbauer parameters", "of": {"nucleus": "197Au"}, "method": {"name": "r²SCAN+rVV10", "program": "dft", "known_error": "Those of linear gold(I) were 11 to 38% too small, and those of square-planar gold(III) up to 1.9 mm/s off, most of all where the measured one is near zero."}, "notes": ["Spin–orbit coupling is left out, which can move the gradients at and beside Au. In our tests it moved some heavy elements' by next to nothing, and Bi's in Bi₂Se₃ by over half."], "caution": "The crystal's structure or ground state is in some doubt; see the notes after the results.", "structure": {"cell": {"a": 5.255, "b": 7.707, "c": 8.046, "beta": 94.18}, "sites": [["Au", "2a", 0, 0.2499, 0], ["H", "2a", 0.3132, 0.1522, 0.4209], ["H", "2a", 0.3256, 0.3573, 0.5784], ["H", "2a", 0.5833, 0.162, 0.6117], ["S", "2a", 0.4967, 0.2681, 0.4844], ["Br", "2a", 0.0251, 0.492, 0.2016], ["Br", "2a", 0.4998, 0.2448, 0.9981], ["Br", "2a", 0.9736, -0.0076, 0.2989]], "relaxed_in": "r²SCAN+rVV10", "starting_structure": "a calculated one from the Alexandria database"}, "values": {"sites": {"Au": {"isomer_shift_mm_per_s": null, "quadrupole_splitting_mm_per_s": -1.75, "Vzz_1e21_V_per_m2": -16.5, "asymmetry": 0.02, "Vzz_axis": "towards a neighbouring Br"}}}, "ground_state": {"method": "r²SCAN+rVV10", "program": "dft", "energy_above_hull_meV_per_atom": 0, "magnetic_order": "none"}, "notes_on_the_results": {"notes": ["The parameters are for atoms at rest. Velocities are for the γ ray of 77.3 keV. The splitting has the sign of eQVzz, for the ground level's tabulated quadrupole moment Q of +547 mb (Stone, IAEA, INDC(NDS)-0833, 2021).", "At Au the isomer shift comes out as −0.58 mm/s.", "By Löwdin's projections in the DFT code, Au's d orbitals hold 9.53 electrons, and dxy + dx²−y² − (dxz + dyz)/2 − dz² is +0.20, with z along the axis of Vzz. These counts move charge from anions to cations, so they compare only between sites with like neighbours, and to about 0.03 electron. A positive imbalance makes Vzz more positive, but uneven p orbitals, which aren't counted, often outweigh it.", "The isomer shift is against a source in Pt, from the density at the nucleus by a straight line that is fitted to the measured shifts of 12 sites. It misses those by nearly a fifth of their range, so the shift isn't given as a value.", "The remaining notes are on the crystal's structure and ground state.", "The crystal's relaxation moved far from the starting structure."]}, "run_times": {"this_property": ["r²SCAN+rVV10 single point with electric field gradients (16 atoms, 588 k-points): 1.9 min on 4 vCPUs (Intel Xeon).", "r²SCAN+rVV10 single point with electric field gradients on a coarser k-mesh as a check (16 atoms, 300 k-points): 73 s on 4 vCPUs (Intel Xeon).", "r²SCAN+rVV10 single point (16 atoms, 300 k-points): 60 s on 16 vCPUs (Intel Xeon).", "Together these used 28 vCPU-minutes."]}}